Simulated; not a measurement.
{"formula": "TaMoO5", "space_group": "C2/c", "property": "Bader charges", "method": {"name": "r²SCAN+U (U = 2.7 eV on Mo), with Bader's analysis of the density", "program": "our DFT code", "known_error": "In our tests on over 100 crystals, our DFT code's and VASP's mean charges of an element differed by 0.01 e in the median, and by about 0.3 e at most, in perchlorates, where our DFT code's match a calculation with all the electrons."}, "notes": ["Sites are numbered by element in the order of the structure's list, and are given only where an element's atoms differ by 0.05 e or more.", "A Bader charge is not an oxidation state: in a salt it's usually smaller, and in an alloy it also counts how the atoms share the space.", "Our own script averages the atoms' charges, and gives any maximum of the density on a bond between two like atoms of a non-metal or metalloid to those atoms.", "The values leave out spin–orbit coupling.", "The remaining notes are on the crystal's structure and ground state.", "The gap in r²SCAN+U may be too narrow, but a U on Mo or W can also open a gap in a crystal that is really a metal.", "r²SCAN+U can choose the wrong magnetic order, or give one to a crystal that really has none.", "A U can give moments to a compound with one d electron that really has none, as it does the metal SrVO₃, and VO₂, whose ions really pair."], "caution": "The crystal's structure or ground state is in some doubt; see the notes after the results.", "structure": {"cell": {"a": 8.416, "b": 6.228, "c": 7.149, "beta": 115.06}, "sites": [["Ta", "4e", 0, 0.4705, 0.25], ["Mo", "4a", 0, 0, 0], ["O", "4e", 0, 0.1411, 0.25], ["O", "8f", 0.0171, 0.3168, 0.9534], ["O", "8f", 0.2424, 0.0309, 0.6309]], "relaxed_in": "r²SCAN+U (U = 2.7 eV on Mo)", "starting_structure": "a calculated one from the Alexandria database"}, "values": {"mean_charges_e": {"Ta": 3.06, "Mo": 2.74, "O": -1.16}, "charges_of_unlike_sites_e": {"O1": -1.19, "O2": -1.2, "O3": -1.11}, "mean_basin_volumes_Å3": {"Ta": 9.1, "Mo": 9.6, "O": 13.2}}, "ground_state": {"method": "r²SCAN+U", "program": "our DFT code", "energy_above_hull_meV_per_atom": 58, "magnetic_order": "ferromagnetic", "kind_of_order_is_decided_in_this_method": false}, "notes_on_the_results": {"notes": ["The remaining notes are on the crystal's structure and ground state.", "The magnetic order is undecided, since the lowest states are too close to rank with confidence.", "The gap depends on the order: in r²SCAN+U and on the same k-points, another state, with opposed spins and no net moment, has a gap that is 0.33 eV wider."]}, "run_times": {"this_property": ["Our DFT code, r²SCAN+U single point with Bader charges (14 atoms, 288 k-points, spin-polarised): 28 s on 16 vCPUs (AMD EPYC)."]}}